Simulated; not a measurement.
{"formula": "Cs2U2SnTe6", "space_group": "C2/m", "property": "orbital make-up of the electronic states", "method": {"name": "r²SCAN+rVV10, with Löwdin's projections of the states", "program": "our DFT code", "known_error": "In our tests on 61 crystals, our DFT code and VASP agreed within 0.05 eV on a centre and 1 point on a share nine times in ten, but another choice of orbitals often changes a share by 10 to 60% of itself, and typically moves a centre by 0.1 eV, or by 0.3 for an early metal's d and 0.7 for a metal's p."}, "notes": ["Our DFT code projects the states on free atoms' orbitals, made orthogonal by Löwdin's method, and our own script averages over energy, so counts and shares are approximate.", "A shell's centre is the mean energy of the middle 80% of its filled states, over all its element's atoms, and its marks are the means around their 10% and 90% points. Its count includes its share of the bonds, so a formally empty shell has one too.", "Energies are from the valence-band top, and states are counted down to −12 eV, or −17 for Cs 5p, U 6d, Sn 5s, Sn 5p, Te 5s and Te 5p. A shell may have gaps between its marks, so its centre is a mean and needn't be a level. Weight in a distant band can pull a mark far out, and the centre too.", "In reality the 5f states of U are much changed by spin–orbit coupling and by correlation, which are left out, so their figures are only a rough guide.", "The shares of the highest filled and the lowest empty state are means over any states that are degenerate with them. Those within 0.3 eV can differ, since a flatter band nearby can outweigh that state.", "The rest of the states lies in shells that aren't named, such as most elements' outer s, or in no orbital, as between the atoms. Most metals' empty p shells aren't projected on, so their neighbours' counts and shares take in part of that weight.", "The empty d shell of Cs isn't projected on, so the other atoms' shares take in part of that weight.", "The d shell of U is wide enough to take in part of the neighbours' states, so its weight in the filled states can be too high.", "These states are calculated without spin–orbit coupling, which would split Cs 5p, Sn 5p and Te 5p.", "The remaining notes are on the crystal's structure and ground state.", "A partly filled 5f shell has several states in r²SCAN, and a calculation can end in one that is up to 0.1 eV per atom above the lowest, with another gap and another ranking of the magnetic orders.", "The ground state's moments on uranium are the spins alone, without the orbital moments that spin–orbit coupling brings. The real moments on uranium, and their order, may be quite different, or they may vanish.", "Spin–orbit coupling, which is left out, splits the 5f bands of uranium, and may change the band gap markedly.", "r²SCAN+rVV10 can choose the wrong magnetic order, or give one to a crystal that really has none."], "caution": "The crystal's structure or ground state is in some doubt; see the notes after the results.", "structure": {"cell": {"a": 7.769, "b": 13.497, "c": 9.325, "beta": 105.45}, "sites": [["Cs", "4g", 0, 0.1612, 0], ["U", "4h", 0, 0.3326, 0.5], ["Sn", "2c", 0, 0, 0.5], ["Te", "4i", 0.2878, 0, 0.3085], ["Te", "8j", 0.2347, 0.1713, 0.6903]], "relaxed_in": "r²SCAN+rVV10", "starting_structure": "a calculated one from the Alexandria database"}, "values": {"filled_shells": {"Cs 5p": {"electrons_per_atom": 6.0, "centre_eV": -9.12, "lower_mark_eV": -9.4, "upper_mark_eV": -9.0}, "U 6d": {"electrons_per_atom": 2.4, "centre_eV": null, "lower_mark_eV": null, "upper_mark_eV": -1.2}, "U 5f": {"electrons_per_atom": 2.9, "centre_eV": -0.75, "lower_mark_eV": -1.8, "upper_mark_eV": -0.2}, "Sn 5s": {"electrons_per_atom": 1.9, "centre_eV": -5.59, "lower_mark_eV": -8.7, "upper_mark_eV": -0.6}, "Sn 5p": {"electrons_per_atom": 1.8, "centre_eV": null, "lower_mark_eV": null, "upper_mark_eV": -2.0}, "Te 5s": {"electrons_per_atom": 1.7, "centre_eV": -10.66, "lower_mark_eV": -11.1, "upper_mark_eV": -9.0}, "Te 5p": {"electrons_per_atom": 4.5, "centre_eV": -2.11, "lower_mark_eV": -3.4, "upper_mark_eV": -1.1}}, "shares_within_0.3_eV_of_the_valence_band_top_percent": {"U 5f": 86, "Te 5p": 6, "U 6d": 5, "Te 5s": 1, "the rest": 1}, "shares_within_0.3_eV_of_the_conduction_band_bottom_percent": {"U 5f": 68, "Te 5p": 22, "U 6d": 5, "Sn 5s": 1, "Te 5s": 1, "the rest": 2}, "shares_of_the_highest_filled_state_percent": {"U 5f": 79, "Te 5p": 14, "U 6d": 5, "Te 5s": 1, "the rest": 1}, "shares_of_the_lowest_empty_state_percent": {"U 5f": 65, "Te 5p": 17, "U 6d": 11, "Sn 5s": 2, "Te 5s": 1, "the rest": 3}, "other_spins_edge_below_the_valence_band_top_eV": 0.34, "other_spins_edge_above_the_conduction_band_bottom_eV": 1.43, "top_and_bottom_have_opposite_spins": false}, "ground_state": {"method": "r²SCAN+rVV10", "program": "our DFT code", "energy_above_hull_meV_per_atom": 20, "magnetic_order": "ferromagnetic", "kind_of_order_is_decided_in_this_method": false}, "notes_on_the_results": {"notes": ["Part of U 6d lies far down, among the s bands, which pull its lower mark down to −10.6 eV, and can pull its centre too, which comes out at −3.33 eV, so neither is given as a value.", "Part of Sn 5p lies far down, among the s bands, which pull its lower mark down to −9.9 eV, and can pull its centre too, which comes out at −3.58 eV, so neither is given as a value.", "The highest energy at which Cs 5p holds most of the states is −8.87 eV, and the next band begins 2.10 eV above that.", "The remaining notes are on the crystal's structure and ground state.", "The magnetic order is undecided, since the states that were compared may fill their orbitals differently.", "The gap depends on the magnetic order: on the k-points of the final runs in r²SCAN+rVV10, an order with opposed spins at +10.1 meV per U has a gap about 0.3 eV wider than the given order's.", "In r²SCAN+rVV10, a gap as narrow as this crystal's is often half the real one, or less."]}, "run_times": {"this_property": ["Our DFT code, r²SCAN+rVV10 single point with density of states (11 atoms, 100 k-points, 567-point k-mesh for the density of states, spin-polarised): 4.2 min on 16 vCPUs (Intel Xeon)."]}}